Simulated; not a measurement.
{"material": "amorphous Ge₈Se₆₁S₃₁", "nominal_atomic_percent": {"Ge": 8.0, "S": 31.0, "Se": 61.0}, "how_its_cells_were_made": "A learned potential (a NEP) cooled 6 melts of about 100 atoms (starting temperature 1200 K) at 0.7 K/ps, under 0.3 GPa, and another, PET-MAD, annealed them. VASP, in r²SCAN+rVV10 without spin, then relaxed each glass's atoms and volume at 0 K. The melts were cooled under a load, which was chosen to bring six trial glasses near their measured densities. So fast a quench leaves more disorder than a real glass has, and the composition may really crystallise or unmix.", "cell": "Number 4 of 6. One cell's values scatter about the glass's.", "atoms_in_the_cell": {"Ge": 8, "S": 31, "Se": 61}, "structure": {"method": "A learned potential's quench, last relaxed in r²SCAN+rVV10 by our DFT code.", "cubic_cell_side_angstrom": 14.417, "positions_angstrom": {"Ge": [[4.65, 3.06, 11.2], [13.91, 12.32, 11.56], [14.41, 14.09, 8.65], [13.97, 2.58, 8.32], [12.54, 12.07, 4.63], [6.7, 4.76, 9.92], [7.59, 13.78, 8.26], [9.11, 6.39, 8.1]], "S": [[1.64, 12.65, 13.89], [5.04, 4.48, 4.55], [11.24, 6.6, 7.46], [4.0, 5.7, 5.82], [4.37, 7.67, 5.12], [6.61, 3.85, 11.95], [13.19, 4.56, 11.03], [8.01, 10.84, 6.22], [4.78, 3.91, 9.12], [4.31, 14.41, 9.24], [12.15, 4.12, 12.73], [0.73, 13.92, 12.56], [13.67, 6.91, 2.51], [12.77, 13.32, 9.94], [1.37, 12.47, 7.91], [9.81, 2.27, 5.92], [0.89, 8.91, 7.75], [4.6, 8.86, 6.67], [2.22, 11.99, 9.73], [4.96, 0.64, 3.19], [13.33, 0.82, 7.08], [9.17, 1.5, 4.1], [1.84, 5.48, 1.06], [8.69, 7.66, 9.88], [12.18, 12.22, 6.83], [7.24, 10.4, 2.64], [3.52, 7.12, 10.53], [12.11, 9.94, 1.88], [7.15, 7.56, 0.65], [6.27, 0.41, 14.38], [2.39, 5.51, 2.94]], "Se": [[5.84, 1.91, 6.91], [11.91, 10.06, 7.22], [8.63, 4.13, 8.72], [11.64, 3.46, 5.56], [6.15, 9.98, 11.9], [10.08, 7.03, 12.79], [13.79, 9.01, 6.19], [9.73, 14.28, 14.09], [7.79, 7.18, 6.19], [0.34, 1.89, 4.16], [0.4, 4.33, 6.93], [3.24, 6.21, 12.59], [2.22, 6.02, 9.14], [10.89, 7.01, 0.6], [0.01, 12.12, 0.85], [4.84, 2.02, 14.35], [12.07, 3.48, 9.41], [14.11, 8.99, 1.7], [12.24, 11.39, 12.96], [0.48, 13.64, 2.61], [3.08, 9.39, 13.89], [6.5, 7.16, 9.96], [7.9, 11.43, 12.37], [8.78, 4.77, 2.75], [5.68, 6.09, 1.3], [4.34, 11.11, 12.94], [7.96, 8.34, 2.61], [6.78, 3.71, 5.67], [0.87, 10.57, 10.78], [8.9, 11.74, 8.0], [5.22, 12.94, 2.52], [0.5, 12.27, 4.5], [3.46, 1.6, 1.97], [10.67, 1.01, 12.28], [9.54, 13.77, 4.25], [11.96, 7.82, 11.59], [3.8, 8.85, 1.64], [2.66, 3.99, 12.16], [1.12, 1.5, 9.71], [11.02, 5.75, 5.42], [2.6, 10.32, 3.06], [8.89, 11.56, 1.61], [6.96, 9.1, 7.24], [6.57, 14.23, 6.11], [10.67, 4.8, 1.34], [11.59, 9.93, 4.03], [9.15, 10.35, 14.07], [1.8, 3.03, 5.57], [4.22, 0.73, 11.35], [12.61, 2.01, 13.21], [7.02, 4.1, 1.36], [0.24, 7.28, 9.13], [11.4, 10.05, 11.18], [8.2, 1.08, 0.96], [0.84, 3.42, 0.67], [8.94, 0.82, 9.3], [4.26, 11.55, 4.17], [11.72, 13.79, 3.24], [0.61, 6.63, 4.12], [13.83, 3.28, 2.49], [5.75, 12.76, 9.41]]}}, "density": {"method": "The volume that VASP's r²SCAN+rVV10 gave after the learned potential's quench.", "known_error": "It was about 4% under the measured density in 32 chalcogenide glasses and films.", "g_per_cm3": 3.54}, "thermal_conductivity": {"method": "Calculated by the harmonic theory of Allen and Feldman, in r²SCAN+rVV10 without spin, by our plane-wave PAW DFT code. That relaxed the cell's atoms again at its volume, to 0.003 eV/Å, and found its force constants by perturbation theory, at 300 eV and Γ. They were interpolated to 4×4×4 wavevectors, with the long-ranged forces of the Born charges. A mode's diffusivity sums its couplings to the others by the heat flux, and we gave that sum's delta function a Gaussian's standard deviation of 0.42 meV, which is four spacings of the lower half of the modes. The modes have Bose–Einstein statistics, and the structure is frozen at every temperature. Anharmonicity, the long free paths of sound waves, any electrons' heat and a film's interfaces are left out.", "known_error": "It usually reads low, and it failed its check on changes. For about 35 chalcogenide glasses and films at room temperature, it gave a median of about 0.75 of the measured value, and 0.6 to 1.15 for eight in ten. Most bulk selenides read about 0.7, as did Ge₂Sb₂Te₅, the best-measured film, while one laboratory's films and two Te-rich glasses mostly read high. It followed the changes among bulk Ge–Ga–Se glasses, but among like tellurides it did worse than assuming none. Other temperatures are unchecked, and many such glasses soften or crystallise below 600 K.", "at_300_k_w_per_m_k": 0.126, "along_x_y_and_z_at_300_k_w_per_m_k": [0.11, 0.15, 0.118], "by_temperature_w_per_m_k": {"100 K": 0.117, "150 K": 0.122, "200 K": 0.124, "250 K": 0.126, "300 K": 0.126, "400 K": 0.127, "500 K": 0.127, "600 K": 0.127}}, "dielectric_response": {"method": "Perturbation theory in r²SCAN+rVV10 by our DFT code, on one shifted k-point, with the ions' part from the harmonic modes at Γ. One soft mode can dominate that part in a cell.", "known_error": "These weren't checked against measurements, and defect levels in a quenched cell's gap can inflate them. In 99 chalcogenide cells the electronic constant was a median 6% above that of a method in VASP, and the static one 9%. In this cell, the program warned that the k-points may be too few for this response.", "electronic_dielectric_constant": 6.46, "static_dielectric_constant": 8.01, "mean_born_charges_e": {"Ge": 2.44, "S": -0.4, "Se": -0.12}}, "run_times": ["r²SCAN+rVV10 relaxation, perturbation theory with a field and Allen–Feldman sums in our DFT code (100 atoms): 955 s on 16 vCPUs (AMD EPYC)."]}